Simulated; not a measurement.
{"formula": "Ac5Mo2O12", "space_group": "C2/m", "property": "band gap", "method": {"name": "HSE06, without phonons or spin–orbit coupling", "program": "dft", "known_error": "In our one test on a magnet of a 4d or 5d metal HSE06's gap was about 2 eV wider than the measured one, and in 44 magnetic insulators of 3d metals it missed by 0.7 eV on average."}, "notes": ["Whether the gap is direct is judged in the zone of the magnetic cell, which is twice as large as the crystal's primitive cell and folds its bands.", "HSE06 with spin–orbit coupling isn't set up here for magnets.", "Spin–orbit coupling, which is left out, may change this gap.", "An atomic sphere holds only a third to three quarters of a 4d or 5d ion's spin.", "The remaining notes are on the crystal's structure and ground state.", "r²SCAN+U can choose the wrong magnetic order, or give one to a crystal that really has none."], "caution": "Some of these results are doubtful; see the notes after them.", "values": {"band_gap_eV": 0.19, "gap_type": "direct", "least_direct_gap_eV": 0.19, "band_gap_with_spin_orbit_eV": null, "sizes_of_the_largest_moments_within_atomic_spheres_μB": {"Mo": 0.81}}, "structure": {"cell": {"a": 13.236, "b": 6.347, "c": 8.02, "beta": 107.08}, "sites": [["Ac", "2a", 0, 0, 0], ["Ac", "4i", 0.3065, 0, 0.6651], ["Ac", "4i", 0.3114, 0, 0.1431], ["Mo", "4h", 0, 0.2414, 0.5], ["O", "4i", 0.0011, 0, 0.6647], ["O", "4i", 0.4979, 0, 0.6652], ["O", "8j", 0.1555, 0.2485, 0.0808], ["O", "8j", 0.1537, 0.2653, 0.5753]], "relaxed_in": "r²SCAN+U (U = 2.7 eV on Mo)", "starting_structure": "a calculated one from the Alexandria database"}, "ground_state": {"method": "r²SCAN+U", "program": "dft", "energy_above_hull_meV_per_atom": 7, "band_gap_eV": 0.0, "band_gap_with_spin_orbit_eV": 0.0, "magnetic_order": "antiferromagnetic", "kind_of_order_is_decided_in_this_method": false}, "notes_on_the_results": {"notes": ["HSE06 can hold up moments and open a false gap in a compound of a 4d or 5d metal that is really a metal, as many ruthenates and molybdates are.", "The remaining notes are on the crystal's structure and ground state.", "Started from a learned potential's guess instead, DFT relaxes the crystal into another form, with space group C2/c and 16.94 Å³ per atom, which is 7 meV per atom lower, and which the energy above the hull doesn't count.", "The magnetic order is undecided, since the lowest states are too close to rank with confidence.", "A U works against bonds between atoms of Mo or W, and favours moments in their place. In this crystal, atoms of Mo or W have moments, and their polyhedra share edges or faces. Not all such neighbours really bond. But if these do, their moments, their couplings and the gap may be false, and a form with shorter bonds may be more stable. An oxide may also seem much more stable than it is: of 36 with such moments, the U lowered the energy above the hull in 28, and by over 100 meV per atom in 11.", "The crystal comes out as a metal with its U, which suits insulators: a U favours moments, and an order of charges or orbitals that would open a gap can be missed."]}, "run_times": {"this_property": ["HSE06 single point with band energies, 3 runs (38 atoms, 9 k-points, spin-polarised): from 2.0 min (bands at 3 k-points) to 3.0 min (bands at 7 k-points) on 32 vCPUs (Intel Xeon), summing to 7.2 min.", "PBEsol+U single point, 5 runs (38 atoms, 9 k-points, spin-polarised): 1.7 to 3.0 min each on 4 vCPUs (Intel Xeon), summing to 12 min.", "PBEsol+U single point (38 atoms, 9 k-points, spin-polarised): 2.6 min on 16 vCPUs (Intel Xeon).", "PBEsol+U search for the lowest filling of the orbitals (38 atoms, 9 k-points, spin-polarised, light settings): 2.1 min on 16 vCPUs (Intel Xeon).", "Together these used 5.9 vCPU-hours."]}}